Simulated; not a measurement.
{"formula": "ZrTi2Au", "space_group": "Ama2", "property": "electric field gradients and quadrupole couplings", "method": {"name": "r²SCAN", "program": "dft", "known_error": "These runs use the DFT code's usual PAW data, as the ground state did."}, "notes": ["The gradients are for atoms at rest. Vzz is the tensor's principal value of largest size. A coupling is the size of eQVzz/h, for the isotope's tabulated quadrupole moment Q (Stone, IAEA, INDC(NDS)-0833, 2021). A site's number counts its element's sites in the structure's order.", "Spin–orbit coupling is left out, which can move the gradients at and beside Au. In our tests it moved some heavy elements' by next to nothing, and Bi's in Bi₂Se₃ by over half.", "The gradients are those of the magnetic state, whose order, uneven filling of the orbitals or slight distortion can give a site a gradient or an asymmetry that the structure's symmetry forbids. Where it makes a site's atoms differ, the largest is given. An NQR line leaves out the hyperfine field of that order, which would split it."], "caution": "Some of these results are doubtful; see the notes after them.", "values": {"sites": {"Zr": {"Vzz_1e21_V_per_m2": 14.6, "asymmetry": 0.03, "isotope": "91Zr", "quadrupole_coupling_size_MHz": 62.1, "highest_NQR_line_MHz": 18.6}, "Ti1": {"Vzz_1e21_V_per_m2": 1.11, "asymmetry": 0.08, "isotope": "49Ti", "quadrupole_coupling_size_MHz": 6.62, "highest_NQR_line_MHz": 1.42}, "Ti2": {"Vzz_1e21_V_per_m2": 2.76, "asymmetry": 0.04, "isotope": "49Ti", "quadrupole_coupling_size_MHz": 16.5, "highest_NQR_line_MHz": 3.53}, "Au": {"Vzz_1e21_V_per_m2": 1.46, "asymmetry": 0.5, "Vzz_axis": "towards a neighbouring Ti", "isotope": "197Au", "quadrupole_coupling_size_MHz": 19.3, "highest_NQR_line_MHz": 10.1}}}, "structure": {"cell": {"a": 5.285, "b": 7.41, "c": 7.379}, "sites": [["Zr", "4b", 0.25, 0.1309, 0], ["Ti", "4a", 0, 0, 0.3826], ["Ti", "4b", 0.25, 0.3793, 0.2473], ["Au", "4b", 0.25, 0.2494, 0.6248]], "relaxed_in": "r²SCAN", "starting_structure": "a calculated one from the Open Quantum Materials Database"}, "ground_state": {"method": "r²SCAN", "program": "dft", "energy_above_hull_meV_per_atom": 32, "magnetic_order": "antiferromagnetic", "kind_of_order_is_decided_in_this_method": false}, "notes_on_the_results": {"notes": ["By Löwdin's projections in the DFT code, Au's d orbitals hold 9.45 electrons, and dxy + dx²−y² − (dxz + dyz)/2 − dz² is 0.00, with z along the axis of Vzz. These counts move charge from anions to cations, so they compare only between sites with like neighbours, and to about 0.03 electron. A positive imbalance makes Vzz more positive, but uneven p orbitals, which aren't counted, often outweigh it.", "The gradient at Au is less sure than the known error says. Those of linear gold(I) were 11 to 38% too small, and those of square-planar gold(III) up to 1.9 mm/s off, most of all where the measured one is near zero.", "At Zr, Ti1 and Ti2, a coarser mesh of k-points may change the gradient by up to a quarter, or by 0.04 × 10²¹ V/m² where it is small.", "The remaining notes are on the crystal's structure and ground state.", "DFT often gives a metal weak moments that the real one lacks, so this one's may not be real."]}, "run_times": {"this_property": ["r²SCAN single point with electric field gradients (16 atoms, 648 k-points, spin-polarised): 6.0 min on 16 vCPUs (Intel Xeon).", "r²SCAN single point with electric field gradients on a coarser k-mesh as a check (16 atoms, 300 k-points, spin-polarised): 2.6 min on 16 vCPUs (Intel Xeon).", "r²SCAN single point, 2 runs (16 atoms, 300 k-points, spin-polarised): 1.8 to 3.7 min each on 16 vCPUs (AMD EPYC).", "Together these used 3.8 vCPU-hours."]}}